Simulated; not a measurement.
{"formula": "Cs3PbMn2Cl9", "space_group": "P-3m1", "property": "relaxed structure and formation energy", "method": {"name": "r²SCAN+U+rVV10 (U = 1.7 eV on Mn)", "program": "dft", "known_error": "On oxides and halides with a U in our tests, it missed measured formation enthalpies by 0.03 eV per atom and volumes by 2% on average. Its competing phases and elements may have used any of our builds. Put on one zero, their energies agreed within 0.13 meV per atom in nine of ten, but about one magnetic run in fifty ended in another state."}, "notes": ["A learned potential took the relaxation's first steps, and DFT finished it. No distortion of lower symmetry was looked for, except any that an order of spins or orbitals brings, so the crystal may be unstable against one.", "The values with spin–orbit coupling rest on a further run, with no atom moved and the spins started along c. All the others leave it out. In our tests on four compounds of Pb, formation energies lay 0.12 eV per atom below measured enthalpies on average without the coupling, and 0.03 below with it.", "The hull is built from a list of measured and predicted phases of these elements, in the same method. Most of those were relaxed by a learned potential and then loosely by DFT, which in a few left the potential's cell as it was.", "The energies of the metals with a U, and of O₂, F₂ and Cl₂, each have a shift that is fitted to measured formation enthalpies.", "A label such as Cs1 counts that element's sites, in the structure's order.", "The formation energy is relative to bcc Cs, fcc Pb, Mn's fitted energy and Cl₂'s fitted energy.", "Our list of phases has no other structure of this formula, so none was compared.", "In our tests on five chlorides and bromides, the gap in r²SCAN with a U was up to 1.5 eV too narrow.", "With spin–orbit coupling a gap in r²SCAN+U+rVV10 is usually too narrow, so it needn't be nearer the real one than the gap without.", "r²SCAN+U+rVV10 can choose the wrong magnetic order, or give one to a crystal that really has none."], "caution": "Some of these results are doubtful; see the notes after them.", "values": {"formation_energy_eV_per_atom": -1.902, "energy_above_hull_meV_per_atom": 10, "band_gap_eV": 3.83, "gap_is_direct": false, "least_direct_gap_eV": 3.98, "density_g_per_cm3": 3.94, "volume_Å3_per_atom": 29.05, "magnetic_order": "antiferromagnetic", "kind_of_order_is_decided_in_this_method": true, "net_moment_μB_per_formula_unit": 0.0, "formation_energy_with_spin_orbit_eV_per_atom": -1.881, "band_gap_with_spin_orbit_eV": 3.22, "dimensions_of_bonding": 3, "is_polar": false, "nearest_neighbours_Å": {"Mn–Cl": 2.52, "Pb–Cl": 2.82, "Cs–Cl": 3.68}, "neighbours": {"Cs1": "12 Cl (6 at 3.68 and 6 at 3.71 Å) [CsCl₁₂ cuboctahedron]", "Cs2": "12 Cl (9 at 3.71 and 3 at 3.80 Å) [CsCl₁₂ cuboctahedron]", "Pb": "6 Cl at 2.82 Å [PbCl₆ octahedron]", "Mn": "6 Cl (3 at 2.52 and 3 at 2.56 Å) [MnCl₆ octahedron]", "Cl1": "2 Mn at 2.56 Å (180° apart) and 4 Cs at 3.71 Å", "Cl2": "1 Mn at 2.52 Å, 1 Pb at 2.82 Å (Mn–Cl–Pb 180°) and 4 Cs (1 at 3.68, 2 at 3.71 and 1 at 3.80 Å)"}, "lowest_mixture_of_other_formulas": [{"formula": "CsMnCl3", "space_group": "R-3m", "share_of_atoms": 0.5, "formation_energy_eV_per_atom": -1.982, "structure_is_from": "the Materials Project"}, {"formula": "CsPb2Cl5", "space_group": "I4/mcm", "share_of_atoms": 0.267, "formation_energy_eV_per_atom": -1.64, "structure_is_from": "the Materials Project"}, {"formula": "Cs2MnCl4", "space_group": "I4/mmm", "share_of_atoms": 0.233, "formation_energy_eV_per_atom": -2.071, "structure_is_from": "the Materials Project"}], "energy_above_that_mixture_meV_per_atom": 10}, "structure": {"cell": {"a": 7.417, "c": 9.146}, "sites": [["Cs", "1a", 0, 0, 0], ["Cs", "2d", "1/3", "2/3", 0.3308], ["Pb", "1b", 0, 0, 0.5], ["Mn", "2d", "1/3", "2/3", 0.8475], ["Cl", "3e", 0.5, 0, 0], ["Cl", "6i", 0.1762, 0.8238, 0.6832]], "relaxed_in": "r²SCAN+U+rVV10 (U = 1.7 eV on Mn)", "before_relaxation": {"source": "a calculated one from the Alexandria database", "space_group": "P-3m1", "cell": {"a": 7.516, "c": 9.279}, "sites": [["Cs", "1a", 0, 0, 0], ["Cs", "2d", "1/3", "2/3", 0.3268], ["Pb", "1b", 0, 0, 0.5], ["Mn", "2d", "1/3", "2/3", 0.8463], ["Cl", "3e", 0.5, 0, 0], ["Cl", "6i", 0.1769, 0.8231, 0.6844]]}}, "notes_on_the_results": {"notes": ["Through its 6 Cl, Pb shares corners with 6 Mn. Through its 6 Cl, Mn shares corners with 3 Pb and 3 Mn (Mn–Cl–Mn 180°). That count leaves out Cs.", "In rougher runs, whose k-points may differ, another magnetic order lies only 1.5 meV per Mn above the one that is given, and has a gap in r²SCAN+U+rVV10 that is about 0.3 eV narrower.", "Occupations of the d shells' natural orbitals, out of 1 for each spin, with U = 1.7 eV on Mn: Mn, majority 1.00 × 3, 0.99 × 2 and minority 0.09 × 2, 0.03 × 3.", "The band gap is indirect, from K to A. The least direct gap lies at H."]}, "run_times": {"relaxation_and_ground_state": ["The learned potential PET-OMat, first guess at the structure, which DFT may not use (15 atoms): 8 s on 4 vCPUs (Intel Xeon).", "r²SCAN+U+rVV10 single point, 7 runs (spin-polarised): from 18 s (15 atoms, 18 k-points, light settings) to 28 s (30 atoms, 9 k-points, light settings) on 4 vCPUs (Intel Xeon), summing to 2.7 min.", "r²SCAN+U+rVV10 single point, 6 runs (spin-polarised): from 6 s (15 atoms, 100 k-points) to 25 s (30 atoms, 24 k-points, light settings) on 16 vCPUs, summing to 83 s.", "r²SCAN+U+rVV10 relaxation (15 atoms, 18 k-points, spin-polarised, 5 steps): 7 s on 16 vCPUs (AMD EPYC).", "r²SCAN+U+rVV10 single point with band energies, 3 runs (15 atoms, spin-polarised): from 9 s (18 k-points, bands at 8 k-points) to 16 s (100 k-points, bands at 25 k-points) on 16 vCPUs (AMD EPYC), summing to 35 s.", "r²SCAN+U+rVV10+SOC single point with band energies, 2 runs (15 atoms, 18 k-points): 10 s (bands at 8 k-points) and 35 s (with a search for the band edges over many further k-points) on 16 vCPUs.", "Together these used 57 vCPU-minutes."]}}